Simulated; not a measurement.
{"formula": "PuF5", "space_group": "I4/m", "property": "lattice thermal conductivity", "of": {"temperature_K": 300}, "method": {"name": "the phonons' Boltzmann equation with three-phonon, four-phonon and isotope scattering but none by spins, and wave-like tunnelling between branches, on forces from r²SCAN+rVV10", "program": "The DFT code, phono3py 4.13 and FourPhonon 1.3, with our own scripts for the force constants", "known_error": "In our test of r²SCAN+rVV10 near 300 K on 14 crystals of layers or chains, and none of molecules, it was typically a factor of 1.4 from the measured value, and mostly too high. None of those was a metal or a magnet, or held hydrogen."}, "notes": ["The conductivity is a mean over directions, for the perfect lattice as it is at 0 K, whether or not that survives to this temperature.", "The force constants were fitted to the forces in 70 randomly displaced supercells, with Born charges found by perturbation theory with PBEsol+U, on the crystal as relaxed in that, with a U of 4 eV on Pu.", "The strongest bonds set the cubic forces' share, which says little of a loosely held atom.", "The carriers' medians are weighted by the heat that each mode carries, and that of the free path needn't be the product of the other two. These medians follow whichever modes still carry the heat, so more scattering can raise them.", "Branches are counted from the lowest at each wavevector.", "The phonons' mesh has 2,106 wavevectors, and a listed mode's share of the heat is that of all its equivalent wavevectors together. The modes nearest Γ also stand for the longer waves that the mesh misses, so their shares, and those of the lowest frequencies, depend on the mesh. The four-phonon rates are sampled at random, so the lifetime and share of a mode that is scattered mostly that way can be far off.", "Tunnelling between branches is in the conductivity, and is left out of the shares of the heat and of the medians.", "An element's sites are numbered in the order in which the structure lists them.", "The heat capacity and the diffusivity too are the vibrations' alone.", "Pu is taken as one isotope, and the defects that radioactive decay leaves in a real crystal, which lower its conductivity, are left out.", "Wavevectors q are in the reciprocal axes of the conventional cell.", "The vibrations are calculated without spin–orbit coupling, which can shift them with such heavy atoms.", "We haven't tested the vibrations of any compound of Np, Pu, Am or Cm against measurement.", "The remaining notes are on the crystal's structure and ground state.", "A partly filled 5f shell has several states in r²SCAN, and a calculation can end in one that is up to 0.1 eV per atom above the lowest, with another gap and another ranking of the magnetic orders.", "r²SCAN puts the filled 5f levels of plutonium too high and the empty ones too low, so the real gap may be much wider than r²SCAN's, as it was by 1.5 to 2 eV in our tests of three dioxides.", "r²SCAN+rVV10 can choose the wrong magnetic order, or give one to a crystal that really has none."], "caution": "Some of these results are doubtful; see the notes after them.", "structure": {"cell": {"a": 6.314, "c": 4.419}, "sites": [["Pu", "2a", 0, 0, 0], ["F", "2b", 0, 0, 0.5], ["F", "8h", 0.1104, 0.2974, 0]], "relaxed_in": "r²SCAN+rVV10", "starting_structure": "a calculated one, made by putting other elements into a structure from the Materials Project or the Crystallography Open Database and relaxing it with the learned potential PET-OMat"}, "values": {"conductivity_W_per_m_K": 1.8, "conductivity_by_axis_W_per_m_K": {"a": null, "b": null, "c": 3.2}, "isotopically_pure_conductivity_W_per_m_K": 1.8, "conductivity_in_100_nm_grains_W_per_m_K": 1.6, "frequency_below_which_heat_is_carried_in_100_nm_grains_cm-1": {"50%": 46, "90%": 428}, "percent_of_heat_by_the_lowest_three_branches_in_100_nm_grains": 75, "lattice_thermal_diffusivity_mm2_per_s": 0.74, "isochoric_heat_capacity_MJ_per_m3_K": 2.41, "heat_carriers": {"median_free_path_nm": 8.6, "median_speed_km_per_s": 3.1, "median_lifetime_ps": 2.4, "percent_of_heat_capacity_that_carries_half_the_heat": 1.5}, "frequency_below_which_heat_is_carried_cm-1": {"50%": 42, "90%": 213}, "percent_of_heat_by_frequency_cm-1": {"0 to 50": 65, "50 to 100": 15, "100 to 150": 6, "150 to 200": 4, "200 to 250": 1, "250 to 300": 0, "300 to 350": 0, "350 to 400": 0, "400 to 450": 3, "450 to 500": 3, "over 500": 3}, "percent_of_heat_by_branch": {"1": 13, "2": 19, "3": 46, "4": 2, "5": 3, "6": 2, "7 to 18": 15}, "modes_that_carry_the_most_heat": [{"branch": 3, "at": "q = (1/9, 0, 1/13)", "equivalent_wavevectors": 8, "frequency_cm-1": 35, "speed_km_per_s": 5.7, "lifetime_ps": 8.1, "percent_of_heat": 4.8}, {"branch": 3, "at": "q = (1/9, 1/9, 1/13)", "equivalent_wavevectors": 8, "frequency_cm-1": 36, "speed_km_per_s": 5.6, "lifetime_ps": 7.5, "percent_of_heat": 3.9}, {"branch": 3, "at": "q = (2/9, 0, 1/13)", "equivalent_wavevectors": 8, "frequency_cm-1": 37, "speed_km_per_s": 5.5, "lifetime_ps": 5.1, "percent_of_heat": 2.2}, {"branch": 3, "at": "q = (0, 0, 1/13)", "equivalent_wavevectors": 2, "frequency_cm-1": 35, "speed_km_per_s": 5.7, "lifetime_ps": 12, "percent_of_heat": 2.1}, {"branch": 3, "at": "q = (2/9, 1/9, 1/13)", "equivalent_wavevectors": 8, "frequency_cm-1": 38, "speed_km_per_s": 5.4, "lifetime_ps": 4.7, "percent_of_heat": 1.9}, {"branch": 3, "at": "q = (1/9, 0, 0)", "equivalent_wavevectors": 4, "frequency_cm-1": 13, "speed_km_per_s": 2.3, "lifetime_ps": 34, "percent_of_heat": 1.9}, {"branch": 3, "at": "q = (1/9, 2/9, 1/13)", "equivalent_wavevectors": 8, "frequency_cm-1": 38, "speed_km_per_s": 5.4, "lifetime_ps": 4.5, "percent_of_heat": 1.8}, {"branch": 2, "at": "q = (1/9, 0, 1/13)", "equivalent_wavevectors": 8, "frequency_cm-1": 14, "speed_km_per_s": 2.0, "lifetime_ps": 22, "percent_of_heat": 1.7}], "heat_capacity_weighted_anharmonic_linewidth_percent_of_frequency": 7.2, "cubic_forces_at_classical_thermal_displacements_percent_of_harmonic": 18, "four_phonon_percent_of_heat_carrying_phonons_scattering": 26, "tunnelling_percent_of_conductivity": 15}, "ground_state": {"method": "r²SCAN+rVV10", "program": "dft", "energy_above_hull_meV_per_atom": 2, "magnetic_order": "antiferromagnetic"}, "notes_on_the_results": {"notes": ["The lowest value by direction isn't settled, since much of it is tunnelling between modes, which this method overestimates across weakly bound layers or chains. So only the highest counts as a value.", "The forces are those of the antiferromagnetic state that was calculated, at 0 K. Its spins then have less symmetry than the crystal, so the fit averages the force constants over their domains, and misses the harmonic forces by 1.0%. Heat that the spins carry is left out, and so is their scattering of phonons. That scattering would lower the lattice's part, above all where the spins are disordered. In our test at 300 K, MnF₂, MnO and MnTe, and NiO and Fe₂O₃ with a U, came out at 0.7 to 1.4 times their measured conductivities, but Cr₂O₃ at 3.4 times.", "The conductivity would be 45% higher without four-phonon scattering, and 1% higher in the relaxation-time approximation.", "Our own correction for the longest sound waves, which phono3py's mesh samples poorly, gives 7% of the conductivity.", "The grains' walls are taken to scatter every phonon. The conductivity in grains includes 0.26 W/(m K) of tunnelling, which was calculated again with the walls' scattering added to the modes' widths.", "Tunnelling isn't calculated again for the mean values without four-phonon scattering and with one isotope of each element, but is held at 0.26 W/(m K).", "By the fitted force constants, the lowest optical mode at Γ is 113 cm⁻¹, moving the atoms mostly along c, with 79% of its kinetic energy on F (78% on F2) and 21% on Pu; and the lowest mode of the waves that double the cell, at q = (1/2, 1/2, 0), is 29 cm⁻¹, moving the atoms mostly along c, with 83% of its kinetic energy on Pu and 17% on F. Under 40 cm⁻¹ the fit can be off by tens of cm⁻¹, and can hide a weak instability. A mode can be low because its atoms are heavy, so these shares needn't show which atom is held most loosely.", "At 300 K its phonons are strongly damped. Heat then also shifts their frequencies, which is left out, and can change the value by a third or more.", "A separate calculation of its harmonic spectrum, by frozen waves, found no imaginary mode at its own wavevectors.", "The remaining notes are on the crystal's structure and ground state.", "The ground state's moments on plutonium are the spins alone, without the orbital moments that spin–orbit coupling brings. The real moments on plutonium, and their order, may be quite different, or they may vanish."]}, "run_times": {"this_property": ["Drawing of randomly displaced supercells: 1 s on 4 vCPUs (Intel Xeon).", "r²SCAN+rVV10 single point, 78 runs (spin-polarised): from 1.8 min (36 atoms, 12 k-points) to 43 min (60 atoms, 12 k-points) on 16 vCPUs, summing to 21 h.", "r²SCAN+rVV10 single point, 2 runs (60 atoms, 3×3×3 k-mesh, spin-polarised): 34 to 40 min each on 32 vCPUs (Intel Xeon).", "r²SCAN+rVV10 single point, with its SCF unconverged, 3 runs (60 atoms, spin-polarised): from 6.0 min (12 k-points) to 52 min (3×3×3 k-mesh) on 16 vCPUs, summing to 96 min.", "PBEsol+U single point, 4 runs (12 atoms, spin-polarised): from 10 s (36 k-points, light settings) to 71 s (72 k-points) on 4 vCPUs (Intel Xeon), summing to 2.2 min.", "PBEsol+U search for the lowest filling of the orbitals, 2 runs (12 atoms, 18 k-points, spin-polarised, light settings): 8 s to 1.9 min each on 4 vCPUs (Intel Xeon).", "PBEsol+U relaxation, 3 runs (12 atoms, spin-polarised): from 10 s (60 k-points, 2 steps) to 64 s (216 k-points, 2 steps) on 16 vCPUs, summing to 2.2 min.", "PBEsol+U single point with band energies, 2 runs (12 atoms, 216 k-points, spin-polarised): 44 s (bands at 98 k-points) and 53 s (bands at 190 k-points) on 16 vCPUs (Intel Xeon).", "PBEsol+U DFPT permittivity and Born charges with their ground state (12 atoms, 75 k-points, 144-point k-mesh for the field's response in a reduced basis, 1,152-point k-mesh for the sum of the electric susceptibility, spin-polarised): 4.5 min on 16 vCPUs (Intel Xeon).", "phono3py and FourPhonon, phonon Boltzmann transport with three-phonon scattering and randomly sampled four-phonon processes, after a fit of force constants to given forces (6 atoms, 2,106 three-phonon q-points): 3.5 min on 16 vCPUs (Intel Xeon).", "Together these used 402 vCPU-hours."]}}